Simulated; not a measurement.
{"formula": "Ca2YbCu2O4Cl2", "space_group": "I4/mmm", "property": "relaxed structure and formation energy", "method": {"name": "r²SCAN", "program": "dft", "known_error": "On oxides and halides in our tests, it missed measured formation enthalpies by 0.07 eV per atom and volumes by 1% on average. Its competing phases and elements may have used any of our builds. Put on one zero, their energies agreed within 0.13 meV per atom in nine of ten, but about one magnetic run in fifty ended in another state."}, "notes": ["A learned potential took the relaxation's first steps, and DFT finished it. No distortion of lower symmetry was looked for, except any that an order of spins or orbitals brings, so the crystal may be unstable against one.", "The values with spin–orbit coupling rest on a further run, with no atom moved and the spins started along c. All the others leave it out.", "The hull is built from a list of measured and predicted phases of these elements, in the same method. Most of those were relaxed by a learned potential and then loosely by DFT, which in a few left the potential's cell as it was.", "In our tests the cohesive energies of 22 transition metals missed by 0.4 eV per atom on average, and a compound carries its elements' errors in proportion.", "The states at the Fermi level are averaged over about 0.1 eV.", "Our list of phases has no other structure of this formula, so none was compared.", "r²SCAN can give a metal moments that are too large, or that the real one lacks, and can choose the wrong order."], "caution": "Some of these results are doubtful; see the notes after them.", "structure": {"cell": {"a": 3.872, "c": 21.096}, "sites": [["Ca", "4e", 0, 0, 0.1473], ["Yb", "2a", 0, 0, 0], ["Cu", "4e", 0, 0, 0.4322], ["O", "8g", 0, 0.5, 0.0717], ["Cl", "4e", 0, 0, 0.2985]], "relaxed_in": "r²SCAN", "before_relaxation": {"source": "a calculated one from the Open Quantum Materials Database", "space_group": "I4/mmm", "cell": {"a": 3.824, "c": 20.791}, "sites": [["Ca", "4e", 0, 0, 0.1484], ["Yb", "2a", 0, 0, 0], ["Cu", "4e", 0, 0, 0.4314], ["O", "8g", 0, 0.5, 0.0734], ["Cl", "4e", 0, 0, 0.297]]}}, "values": {"formation_energy_eV_per_atom": -2.279, "energy_above_hull_meV_per_atom": 68, "cohesive_energy_eV_per_atom": 4.82, "band_gap_eV": 0.0, "states_at_fermi_level_per_eV_per_atom": 0.59, "unenhanced_sommerfeld_coefficient_mJ_per_K2_per_mol_of_atoms": 1.39, "density_g_per_cm3": 5.41, "volume_Å3_per_atom": 14.38, "magnetic_order": "antiferromagnetic", "kind_of_order_is_decided_in_this_method": true, "net_moment_μB_per_formula_unit": 0.0, "formation_energy_with_spin_orbit_eV_per_atom": -2.285, "band_gap_with_spin_orbit_eV": 0.0, "states_at_fermi_level_with_spin_orbit_per_eV_per_atom": 0.59, "dimensions_of_bonding": 3, "is_polar": false, "nearest_neighbours_Å": {"Cu–O": 1.94, "Yb–O": 2.46, "Ca–O": 2.51, "Cu–Cl": 2.82}, "neighbours": {"Ca": "4 O at 2.51 Å, 5 Cl (4 at 2.97 and 1 at 3.19 Å) and 1 Yb at 3.11 Å", "Yb": "8 O at 2.46 Å and 8 Cu at 3.09 Å [YbO₈ cube]", "Cu": "4 O at 1.94 Å, 1 Cl at 2.82 Å, 1 Cu at 2.86 Å and 4 Yb at 3.09 Å", "O": "2 Cu at 1.94 Å (175° apart), 2 Yb at 2.46 Å and 2 Ca at 2.51 Å", "Cl": "1 Cu at 2.82 Å and 5 Ca (4 at 2.97 and 1 at 3.19 Å)"}, "shortest_distances_of_other_pairs_Å": {"Ca–Cu": 3.21, "Ca–Ca": 3.87, "Yb–Yb": 3.87}, "lowest_mixture_of_other_formulas": [{"formula": "Ca2CuO2Cl2", "space_group": "I4/mmm", "share_of_atoms": 0.318, "formation_energy_eV_per_atom": -2.339, "structure_is_from": "the Materials Project"}, {"formula": "CaCu3O4", "space_group": "Pm-3n", "share_of_atoms": 0.242, "formation_energy_eV_per_atom": -1.402, "structure_is_from": "the Materials Project"}, {"formula": "Yb2O3", "space_group": "Ia-3", "share_of_atoms": 0.227, "formation_energy_eV_per_atom": -3.469, "structure_is_from": "the Materials Project"}, {"formula": "Ca4OCl6", "space_group": "P6_3mc", "share_of_atoms": 0.167, "formation_energy_eV_per_atom": -2.849, "structure_is_from": "the Materials Project"}, {"formula": "Cu", "share_of_atoms": 0.045}], "energy_above_that_mixture_meV_per_atom": 68}, "notes_on_the_results": {"notes": ["Through its 4 O and 5 Cl, Ca shares faces with 4 Ca, 1 Yb and 4 Cu, edges with 4 Ca, and corners with 4 Ca, 4 Yb and 1 Cu. Through its 8 O, Yb shares faces with 2 Ca, edges with 4 Yb and 8 Cu, and corners with 8 Ca. Through its 4 O and 1 Cl, Cu shares faces with 4 Ca, edges with 4 Yb, and corners with 1 Ca and 4 Cu (Cu–O–Cu 175°).", "The formation energy is relative to fcc Ca, fcc Yb, fcc Cu, O₂ molecules and Cl₂ molecules.", "r²SCAN binds trivalent Yb too weakly, by about 0.6 eV for each Yb atom beyond its usual error, and divalent YbCl₂ by 0.4, in our tests against measurement. It also puts Yb's filled 4f levels too high, which narrows the gap of a compound of divalent Yb or closes it. r²SCAN binds monovalent Cu in oxides too weakly against divalent Cu and the metal, by about 0.1 eV for each Cu atom in our test against measurement. So it makes Cu₂O unstable against CuO and Cu, though the real one is stable. r²SCAN binds monovalent Cu in halides too weakly against divalent Cu and the metal, by 0.3 to 0.5 eV for each Cu atom in our tests against measurement. So it makes the real CuCl, CuBr and CuI unstable, and halides with less Cu too stable.", "With an open 4f shell on Yb, the crystal may really have a gap: in our tests r²SCAN left none in NaYbS₂, to which HSE06 gave 2.2 eV."]}, "run_times": {"relaxation_and_ground_state": ["The learned potential PET-MAD, first guess at the structure, which DFT may not use (11 atoms): 10 s on 4 vCPUs (AMD EPYC).", "r²SCAN single point, 13 runs: from 14 s (11 atoms, 128 k-points, spin-polarised, light settings) to 50 s (11 atoms, 100 k-points, spin-polarised, light settings) on 4 vCPUs (Intel Xeon), summing to 5.0 min.", "r²SCAN single point, 7 runs (spin-polarised): from 10 s (11 atoms, 675 k-points) to 1.9 min (22 atoms, 400 k-points) on 16 vCPUs, summing to 4.2 min.", "r²SCAN relaxation (11 atoms, 256 k-points, spin-polarised, 7 steps): 20 s on 16 vCPUs (Intel Xeon).", "r²SCAN single point with band energies (22 atoms, 400 k-points, bands at 147 k-points, spin-polarised): 91 s on 16 vCPUs (AMD EPYC).", "r²SCAN single point with density of states (22 atoms, 100 k-points, 800-point k-mesh for the density of states, spin-polarised): 2.0 min on 16 vCPUs (Intel Xeon).", "r²SCAN+SOC single point with density of states (22 atoms, 100 k-points, 800-point k-mesh for the density of states): 3.4 min on 16 vCPUs (AMD EPYC).", "Together these used 3.4 vCPU-hours."]}}